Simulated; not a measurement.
{"formula": "Ba3LaAl2O8", "space_group": "P2/c", "property": "Bader charges", "method": {"name": "r²SCAN, with Bader's analysis of the density", "program": "our DFT code", "known_error": "In our tests on over 100 crystals, our DFT code's and VASP's mean charges of an element differed by 0.01 e in the median, and by about 0.3 e at most, in perchlorates, where our DFT code's match a calculation with all the electrons."}, "notes": ["Sites are numbered by element in the order of the structure's list, and are given only where an element's atoms differ by 0.05 e or more.", "A Bader charge is not an oxidation state: in a salt it's usually smaller, and in an alloy it also counts how the atoms share the space.", "Our own script averages the atoms' charges, and gives any maximum of the density on a bond between two like atoms of a non-metal or metalloid to those atoms.", "The remaining notes are on the crystal's structure and ground state.", "Where the moments lie on non-metals, the gap in r²SCAN can be far narrower than a hybrid functional's.", "r²SCAN can choose the wrong magnetic order, or give one to a crystal that really has none."], "caution": "The crystal's structure or ground state is in some doubt; see the notes after the results.", "values": {"mean_charges_e": {"Ba": 1.58, "La": 2.11, "Al": 2.54, "O": -1.49}, "charges_of_unlike_sites_e": {"Ba1": 1.62, "Ba2": 1.57, "O1": -1.26, "O2": -1.56, "O3": -1.58, "O4": -1.57}, "mean_basin_volumes_Å3": {"Ba": 24.8, "La": 17.6, "Al": 3.6, "O": 16.9}}, "structure": {"cell": {"a": 7.529, "b": 5.969, "c": 10.463, "beta": 94.73}, "sites": [["Ba", "2e", 0, 0.2185, 0.25], ["Ba", "4g", 0.3236, 0.2483, 0.5797], ["La", "2f", 0.5, 0.2524, 0.25], ["Al", "4g", 0.2222, 0.2515, 0.9131], ["O", "4g", 0.0057, 0.2067, 0.6369], ["O", "4g", 0.2583, 0.2564, 0.0817], ["O", "4g", 0.3119, 0.4995, 0.3556], ["O", "4g", 0.3447, 0.0251, 0.8565]], "relaxed_in": "r²SCAN", "starting_structure": "a calculated one from the Alexandria database"}, "ground_state": {"method": "r²SCAN", "program": "our DFT code", "energy_above_hull_meV_per_atom": 87, "magnetic_order": "antiferromagnetic", "kind_of_order_is_decided_in_this_method": false}, "notes_on_the_results": {"notes": ["The remaining notes are on the crystal's structure and ground state.", "The crystal's relaxation began in space group P-3m1 with 14 atoms in the primitive cell, and didn't keep that symmetry.", "The magnetic order is undecided, since the lowest states are too close to rank with confidence.", "The gap depends on the order: in r²SCAN and on the same k-points, another state, with a net moment of 1.0 μB per formula unit, has a gap that is 0.11 eV narrower."]}, "run_times": {"this_property": ["Our DFT code, r²SCAN single point with Bader charges (56 atoms, 72 k-points, spin-polarised): 3.4 min on 16 vCPUs (Intel Xeon)."]}}